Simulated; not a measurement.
{"material": "A free film of monoclinic (P2₁/c) Hf0.5Zr0.5O2 with (-111) faces, 5 layers of cations thick, at its crystal's own lattice, with 1 × (O replaced by 2 F) on each face of the cell", "series": ["A free film of monoclinic (P2₁/c) Hf0.5Zr0.5O2 with (-111) faces, 5 layers of cations thick, at its crystal's own lattice, with both faces ended alike. What changes is the ending.", "A free film of a compound in the phase monoclinic (P2₁/c) with (-111) faces, 5 layers of cations thick, at its crystal's own lattice, with 1 × (O replaced by 2 F) on each face of the cell. What changes is the compound.", "A free film of monoclinic (P2₁/c) Hf0.5Zr0.5O2 with (-111) faces, 5 layers of cations thick, at its crystal's own lattice, with n × (O replaced by 2 F) on each face of the cell. What changes is the number n.", "A free film of Hf0.5Zr0.5O2 with faces that come from the fluorite cube's {111}, 5 layers of cations thick, at its crystal's own lattice, with 1 × (O replaced by 2 F) on each face of the cell. What changes is the phase and its face."], "method": "Plane-wave PAW DFT in VASP 6.6.1, with static nuclei and a 600 eV cutoff, on a neutral periodic film of Zr10Hf10O38F4 with 14 Å of vacuum and a dipole correction. It was cut from the crystal's r²SCAN+rVV10 structure (indexed on a cell of 5.107, 5.209 and 5.268 Å at 90.0°, 99.2° and 90.0°), with a face of 6.726 × 7.295 Å at 63.6°. Hf and Zr fill alternate planes, which cross the film. Energies are on a 1×2 k-mesh that is shifted off Γ. Levels are on a 2×2 one with Γ, which can miss a band's edge, and so are HSE06's energies, as differences from r²SCAN+rVV10's. One-shot HSE06 is HSE06's energy and levels on r²SCAN+rVV10's orbitals, without self-consistency. There is no vibrational energy, substrate or electrode. The learned potential PET-MAD, with an electrostatic term of ours, relaxed 858 arrangements of a face on 1 cut of the crystal, with the inside held, and then 42 whole films. With its steps, r²SCAN+rVV10 relaxed 3 structures, and this is the lowest that keeps the phase. The others ended +0.13 and +0.26 eV from it. No larger cell was searched, and no other phase unless the film fell into it. Every atom was free, with no symmetry. The other functionals' values are single points on that structure and on its crystal's. By our own marks, a film keeps its phase if at most a twentieth of its middle layers' bonds break, as few are new, and as vectors they lie within 0.42 Å of the crystal's on average. A bond that moves by over 1.2 Å counts as broken.", "known_errors": ["We have no measured energy for this sort of ending.", "The crystals' ionisation energies in HSE06, one-shot or self-consistent, against 9 from photoemission on oxides and GaN: 7% off on average (our mark is 10%), and 3 are too large in size; the changes between them are 71% off (mark 50%), and 24 of 27 go the right way. This missed our marks.", "A search with twice the effort, from another seed, found a lower form, by over 0.02 J/m², in 3 of 34 films with an ending or moved ions that keep their phase. The largest gain was 0.09 J/m², or 8% of their mean surface energy.", "The records give the forms so found, but a film with no such start may have missed as much.", "In PBEsol, Quantum ESPRESSO's energies for each area differ from VASP's by 1.1% on average, in 82 of our bare films.", "On average over the 306 of our bare Hf0.5Zr0.5O2 films that had both, one-shot HSE06 differs from self-consistent HSE06 by 0.2% in the energy for each area, +0.05 eV (+0.6%) in the ionisation energy and +0.13 eV (+2.4%) in the gap."], "thickness_at_the_crystal's_density_nm": 1.57, "r²SCAN+rVV10_phase": "Of the 50 bonds that its middle has as cut, it has broken 0, and it has made 0 new. As vectors they lie 0.02 Å from the crystal's. The coordination there is 6.7. So it keeps its phase.", "energies": {"about": "The film's energy over that of its crystal and the gases, for the area of its two faces, so it's their mean. The cell takes up 4 HF and gives off 2 H2O, as free molecules at 0 K.", "surface_energy_J_per_m2": {"r²SCAN+rVV10": 0.491, "r²SCAN": 0.301, "PBEsol": 0.319, "LDA": 0.418, "one-shot HSE06": 0.285, "spread_as_percent_of_the_main_value": 42}, "the_compound's_usual_phase": "monoclinic (P2₁/c)", "the_film's_energy_over_that_phase's_crystal_and_the_gases_meV_per_cation": {"r²SCAN+rVV10": 134.7, "r²SCAN": 82.6, "PBEsol": 87.4, "LDA": 114.8, "one-shot HSE06": 78.2}, "coverage": "2.27 × (O replaced by 2 F) per nm²", "energy_of_the_change_from_the_bare_film_eV": {"for": "each (O replaced by 2 F)", "r²SCAN+rVV10": -2.574, "r²SCAN": -2.457, "PBEsol": -2.218, "LDA": -2.534, "one-shot HSE06": -2.187, "methods_agree_on_the_sign": "yes"}}, "r²SCAN+rVV10_stress": {"about": "The film's stress beyond its crystal's, as the mean of its two faces. It's positive where a face would shrink, and x is along the cell's first axis.", "surface_stress_N_per_m": {"xx": 2.98, "yy": 3.33, "xy": -0.41}}, "levels_eV": {"the_top's_vacuum_over_the_bottom's": {"r²SCAN+rVV10": 0.08, "r²SCAN": 0.08, "PBEsol": 0.08, "LDA": 0.08}, "about_the_edges": "Against the vacuum beside each face. The film's own edges are its last filled and first empty levels, wherever in the film they lie. The crystal's edges are those of the bulk, placed by the mean potential at the middle layers' cations, so they leave out surface states and confinement.", "the_film's_own_edges": {"r²SCAN+rVV10": {"top": {"ionisation_energy": 7.47, "electron_affinity": 3.06}, "bottom": {"ionisation_energy": 7.39, "electron_affinity": 2.98}, "gap": 4.41}, "one-shot HSE06": {"top": {"ionisation_energy": 8.21, "electron_affinity": 2.61}, "bottom": {"ionisation_energy": 8.12, "electron_affinity": 2.53}, "gap": 5.59}}, "the_crystal's_edges": {"r²SCAN+rVV10": {"top": {"ionisation_energy": 7.41, "electron_affinity": 3.14}, "bottom": {"ionisation_energy": 7.33, "electron_affinity": 3.06}, "gap": 4.27}, "one-shot HSE06": {"top": {"ionisation_energy": 8.14, "electron_affinity": 2.7}, "bottom": {"ionisation_energy": 8.06, "electron_affinity": 2.61}, "gap": 5.44}}, "change_in_the_crystal's_ionisation_energy_from_the_bare_film_as_the_faces'_mean": {"r²SCAN+rVV10": 0.16, "one-shot HSE06": 0.16, "methods_agree_on_the_sign": "yes"}}, "r²SCAN+rVV10_structure": {"about": "Coordinations are Hoppe's effective ones, with their weighted bond lengths. An anion's charge is Bader's, with its hydrogens'. A face's anions are those down to 1.2 Å under its outer layer of cations.", "space_group_within_0.05_A": "P1", "its_cut_leaves_two_like_faces": true, "the_crystal": {"coordination": 6.7, "bond_A": 2.134, "bader_charge_e": 2.67, "anions": ["4 O on 3 cations at 2.09 Å, -1.31 e", "4 O on 4 cations at 2.20 Å, -1.36 e"]}, "layers_of_cations_from_the_top": {"coordination": [6.2, 6.8, 6.7, 6.8, 6.3], "bond_A": [2.124, 2.136, 2.134, 2.135, 2.13], "bader_charge_e": [2.67, 2.67, 2.66, 2.67, 2.67]}, "spacings_between_them_A": [3.123, 3.147, 3.149, 3.138], "their_changes_from_the_crystal's_percent": [-0.7, 0.0, 0.1, -0.3], "each_face's_anions_and_any_foreign_ones_inside": {"top": ["1 F on 1 cation at 2.03 Å, -0.77 e", "1 F on 2 cations at 2.14 Å, -0.76 e", "4 O on 3 cations at 2.13 Å, -1.31 e", "2 O on 4 cations at 2.18 Å, -1.34 e"], "bottom": ["2 F on 2 cations at 2.22 Å, -0.77 e", "5 O on 3 cations at 2.13 Å, -1.30 e", "2 O on 4 cations at 2.18 Å, -1.34 e"]}, "cell_A": [[6.726, 0.0, 0.0], [3.239, 6.537, 0.0], [0.0, 0.0, 29.6]], "fractional_positions": {"F": "0.3289 0.9610 0.7634; 0.7806 0.2233 0.7553; 0.9273 0.6658 0.2448; 0.3610 0.9084 0.2366", "O": "0.1539 0.3629 0.7372; 0.7075 0.8896 0.7306; 0.3885 0.5448 0.7273; 0.1054 0.9065 0.6989; 0.7890 0.5498 0.6906; 0.3530 0.0818 0.6801; 0.6853 0.2218 0.6707; 0.0959 0.5903 0.6481; 0.4512 0.7237 0.6365; 0.0027 0.2488 0.6294; 0.6946 0.8944 0.6148; 0.4149 0.2676 0.5958; 0.0946 0.9182 0.5843; 0.6565 0.4418 0.5775; 0.0082 0.5671 0.5644; 0.4034 0.9519 0.5418; 0.7569 0.0870 0.5299; 0.3119 0.6126 0.5221; 0.0003 0.2579 0.5086; 0.7225 0.6302 0.4907; 0.4010 0.2808 0.4781; 0.9633 0.8042 0.4710; 0.3141 0.9330 0.4581; 0.7064 0.3212 0.4356; 0.0632 0.4500 0.4232; 0.6189 0.9759 0.4157; 0.3071 0.6210 0.4029; 0.0277 0.9958 0.3854; 0.7106 0.6465 0.3706; 0.2688 0.1680 0.3639; 0.6201 0.2931 0.3524; 0.0253 0.6762 0.3279; 0.3638 0.8114 0.3205; 0.9232 0.3464 0.3102; 0.6057 0.9851 0.2967; 0.3272 0.3480 0.2715; 0.9944 0.0116 0.2706; 0.5659 0.5274 0.2636", "Hf": "0.5033 0.2123 0.7227; 0.4655 0.7756 0.7096; 0.8078 0.5829 0.6184; 0.7676 0.1335 0.6041; 0.1159 0.9472 0.5117; 0.0749 0.4978 0.4975; 0.4206 0.3104 0.4062; 0.3833 0.8605 0.3912; 0.7181 0.6760 0.2986; 0.6795 0.2286 0.2876", "Zr": "0.0289 0.6680 0.7133; 0.9996 0.2157 0.7022; 0.3331 0.0325 0.6087; 0.2954 0.5808 0.5945; 0.6421 0.3943 0.5028; 0.6020 0.9433 0.4886; 0.9510 0.7586 0.3954; 0.9095 0.3087 0.3821; 0.2462 0.1192 0.2895; 0.2128 0.6884 0.2752"}}, "run_times": ["a crystal's r²SCAN+rVV10 relaxation in VASP, with steps from PET-MAD (12 atoms): 255 s on 16 vCPUs (AMD EPYC).", "a search of the faces with the learned potential PET-MAD, 5 runs (60 to 62 atoms): 226 to 388 s each on 16 vCPUs (Intel Xeon).", "a film's r²SCAN+rVV10 relaxation in VASP, with steps from PET-MAD, 4 runs (60 to 62 atoms): 659 to 1,565 s each on 16 vCPUs (AMD EPYC, Intel Xeon).", "relaxations with the learned potential PET-MAD, 2 runs (60 to 62 atoms): 33 to 37 s each on 8 vCPUs (AMD EPYC, Intel Xeon).", "a film's single points in VASP, in r²SCAN+rVV10, r²SCAN, PBEsol and the LDA, with Bader's charges by critic2, 2 runs (60 to 62 atoms): 947 to 1,228 s each on 16 vCPUs (AMD EPYC).", "a film's one-shot HSE06 single point in VASP, after one in r²SCAN+rVV10, 2 runs (60 to 62 atoms): 1,221 to 1,235 s each on 16 vCPUs (Intel Xeon).", "a crystal's single points in VASP, in r²SCAN+rVV10, r²SCAN, PBEsol and the LDA, with Bader's charges by critic2 (12 atoms): 233 s on 8 vCPUs (AMD EPYC).", "a crystal's one-shot HSE06 single point in VASP, after one in r²SCAN+rVV10, 2 runs (12 atoms): 210 to 269 s each on 8 vCPUs (AMD EPYC).", "a crystal's single points in VASP, in r²SCAN+rVV10, r²SCAN, PBEsol and the LDA, with Bader's charges by critic2 (12 atoms): 322 s on 16 vCPUs (AMD EPYC).", "a molecule's r²SCAN+rVV10 relaxation in VASP, and its single points in the other functionals, 2 runs (2 to 3 atoms): 457 to 496 s each on 16 vCPUs (AMD EPYC)."]}